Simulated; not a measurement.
{"formula": "Ba2MnHfO6", "space_group": "Fm-3m", "property": "refractive index and optical absorption", "method": {"name": "r²SCAN+U by independent particles, moved to HSE06's gap, without excitons, local fields, phonons or spin–orbit coupling", "program": "dft", "known_error": "We have no test on magnets, and in our tests on 54 other crystals with direct gaps over 1.2 eV, it missed the refractive index measured below the gap by 3% on average."}, "notes": ["In a magnet one shift for all transitions is crude, and those within an ion's own shell, which colour many such crystals, are missing. Its magnetic order, with its orbitals, has less symmetry than the given structure, and so adds to any difference between polarisations. Domains, or warmth, would average that part out.", "The onsets share the error of HSE06's gap. In our tests on 44 magnetic insulators of 3d metals, HSE06 missed the measured gap, mostly an edge of absorption, by 0.7 eV on average, and was usually too wide.", "The remaining notes are on the crystal's structure and ground state.", "In our tests on oxides, the gap in r²SCAN with a U missed measured ones by 0.5 eV on average, and was about as often too wide as too narrow.", "r²SCAN+U can choose the wrong magnetic order, or give one to a crystal that really has none."], "caution": "Some of these results are doubtful; see the notes after them.", "structure": {"cell": {"a": 8.058}, "sites": [["Ba", "8c", 0.25, 0.25, 0.25], ["Mn", "4a", 0, 0, 0], ["Hf", "4b", 0.5, 0.5, 0.5], ["O", "24e", 0.2409, 0, 0]], "relaxed_in": "r²SCAN+U (U = 1.7 eV on Mn)", "starting_structure": "a calculated one from the Alexandria database"}, "values": {"refractive_index_at_long_wavelengths": 2.24, "electronic_permittivity": 5.02, "refractive_index_at_589_nm": 2.33, "abbe_number": 17, "onset_of_direct_absorption_at_1_per_μm_eV": 3.68, "onset_above_band_gap_eV": 0.16, "onset_of_direct_absorption_at_10_per_μm_eV": 3.76, "direct_absorption_at_589_nm_per_μm": 0, "efficiency_of_an_ideal_solar_cell_0.5_μm_thick_by_direct_absorption_percent": 0.6}, "ground_state": {"method": "r²SCAN+U", "program": "dft", "energy_above_hull_meV_per_atom": 47, "magnetic_order": "antiferromagnetic"}, "notes_on_the_results": {"notes": ["Every transition is moved up by 1.17 eV, which makes the least direct gap 3.52 eV, as in HSE06. That is also its band gap.", "The transition across r²SCAN+U's least direct gap is forbidden or nearly so: its Kane energy 2|p|²/m is under 0.01 eV. The first transition at that point whose mean Kane energy is 1 eV or more lies 0.18 eV higher.", "Up to 11 eV, the mean ε₂, smoothed by 0.1 eV, has 5 peaks, of which the lowest in energy and the most prominent are 3.9 at 4.3 eV, 5.4 at 5.5 eV, 6.6 at 6.3 eV and 7.4 at 8.1 eV.", "The order of its spins splits polarisations that the given structure makes alike, so the spread of the onsets is unsure, and the birefringence may owe something to that order.", "The remaining notes are on the crystal's structure and ground state.", "In rougher runs, whose k-points may differ, another magnetic order lies only 1.9 meV per Mn above the one that is given, and has a gap in r²SCAN+U that is about 0.4 eV narrower."]}, "run_times": {"this_property": ["HSE06 single point with band energies (20 atoms, 32 k-points, bands at 1 k-point, spin-polarised): 35 s on 16 vCPUs (AMD EPYC).", "r²SCAN+U single point with independent-particle optics (20 atoms, 256 k-points, 195 bands, k·p interpolation between the k-points, spin-polarised): 98 s on 16 vCPUs (AMD EPYC).", "r²SCAN+U single point with independent-particle optics (20 atoms, 256 k-points, 1 k-point for the optics, 69 empty bands, spin-polarised): 49 s on 16 vCPUs (AMD EPYC).", "Together these used 49 vCPU-minutes."]}}